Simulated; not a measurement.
{"formula": "RbAgRuBr6", "space_group": "C2", "property": "refractive index and optical absorption", "method": {"name": "r²SCAN+rVV10 by independent particles, moved to HSE06's gap, without excitons, local fields, phonons or spin–orbit coupling", "program": "dft", "known_error": "We have no test on magnets, and in our tests on 54 other crystals with direct gaps over 1.2 eV, it missed the refractive index measured below the gap by 3% on average."}, "notes": ["The onsets share the error of HSE06's gap. In our one test on a magnet of a 4d or 5d metal HSE06's gap was about 2 eV wider than the measured one, and in 44 magnetic insulators of 3d metals it missed by 0.7 eV on average.", "The remaining notes are on the crystal's structure and ground state.", "Without a U, the gap in r²SCAN+rVV10 of a compound with moments on an open d shell can be several times too narrow.", "r²SCAN+rVV10 can choose the wrong magnetic order, or give one to a crystal that really has none."], "caution": "Some of these results are doubtful; see the notes after them.", "values": {"refractive_index_at_long_wavelengths": 2.28, "electronic_permittivity": 5.21, "refractive_index_at_589_nm": 2.03, "refractive_index_at_589_nm_by_polarisation": {"along b": 1.96, "along a": 2.01, "along c": 2.13}, "birefringence_at_long_wavelengths": 0.384, "birefringence_at_589_nm": 0.163, "abbe_number": null, "onset_of_direct_absorption_at_1_per_μm_eV": 1.31, "onset_above_band_gap_eV": 0.05, "onset_of_direct_absorption_at_10_per_μm_eV": 1.51, "direct_absorption_at_589_nm_per_μm": 2.0, "efficiency_of_an_ideal_solar_cell_0.5_μm_thick_by_direct_absorption_percent": 30.2}, "structure": {"cell": {"a": 7.191, "b": 11.698, "c": 7.161, "beta": 91.46}, "sites": [["Rb", "2a", 0, 0, 0], ["Ag", "2b", 0, 0.6842, 0.5], ["Ru", "2b", 0, 0.3323, 0.5], ["Br", "4c", 0.1472, 0.485, 0.6905], ["Br", "4c", 0.1713, 0.1866, 0.6916], ["Br", "4c", 0.2385, 0.821, 0.7245]], "relaxed_in": "r²SCAN+rVV10", "starting_structure": "a calculated one from the Alexandria database"}, "ground_state": {"method": "r²SCAN+rVV10", "program": "dft", "energy_above_hull_meV_per_atom": 81, "magnetic_order": "antiferromagnetic"}, "notes_on_the_results": {"notes": ["Every transition is moved up by 0.98 eV, which makes the least direct gap 1.31 eV, as in HSE06. The band gap in HSE06 is 1.25 eV, and without phonons nothing is absorbed between the two.", "The transition across r²SCAN+rVV10's least direct gap is forbidden or nearly so: its Kane energy 2|p|²/m is under 0.01 eV. No transition at that point up to 3.0 eV higher has a mean Kane energy of 1 eV.", "The polarisations' onsets lie close together: their spread, from where one reaches 1 per μm to where all do, is 0.03 eV.", "Up to 8 eV, the mean ε₂, smoothed by 0.1 eV, has peaks of 6.9 at 1.6 eV, 2.5 at 2.5 eV, 3.9 at 4.9 eV and 3.2 at 6.5 eV.", "Light of 589 nm lies above the direct gap, so the index there is the real part of a complex one, which we haven't tested and which can change fast with the wavelength. The mean index rises by 0.1717 from 656 to 486 nm, for an Abbe number of 6.1, which doesn't count, since the crystal absorbs at or near those wavelengths.", "Sunlight (AM1.5G) offers 37.4 mA/cm² above the band gap of 1.25 eV, of which a film 500 nm thick on a mirror, with no reflection at its front, absorbs 34.3 by direct transitions. With only the radiative loss of a perfect absorber with that gap, a film's efficiency would be 30.2%. That is as uncertain as the absorption near the edge.", "The shift exceeds the gap that it corrects, so the strength of the absorption near the edge is uncertain. Where that absorption is strong, the index is uncertain too, even at long wavelengths. In a magnet one shift for all transitions is crude, and those within an ion's own shell, which colour many such crystals, are missing.", "The remaining notes are on the crystal's structure and ground state.", "The crystal's relaxation began in space group P312 with 9 atoms in the primitive cell, and didn't keep that symmetry.", "The ground state leaves out spin–orbit coupling, which is strong on Ru, and can change or remove the moments, and with them the order and any gap."]}, "run_times": {"this_property": ["HSE06 single point with band energies (18 atoms, 16 k-points, bands at 5 k-points, spin-polarised): 79 s on 32 vCPUs (AMD EPYC).", "r²SCAN+rVV10 single point with independent-particle optics (18 atoms, 96 k-points, 200 bands, k·p interpolation between the k-points, spin-polarised): 2.6 min on 16 vCPUs (Intel Xeon).", "r²SCAN+rVV10 single point with independent-particle optics (18 atoms, 96 k-points, 1 k-point for the optics, 34 empty bands, spin-polarised): 4.2 min on 16 vCPUs (Intel Xeon).", "Together these used 2.5 vCPU-hours."]}}